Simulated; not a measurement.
{"material": "amorphous SiO₂/largely crystalline HfO₂ with an oxide layer of W", "family": "dipole layers between amorphous silica and largely crystalline hafnia", "design": {"dopant": "W", "codopant": null, "share": 50}, "added_cations_1e14_per_cm2": {"W": 7.26}, "method": "Learned potentials made this structure. NEP89 quenched the two films, and PET-MAD relaxed them, and then, with every mass set to 25 u, melted the middle of the stack at 5000 K, held it at 3200 K for 4.5 ps, cooled it to 1400 K in 9 ps and then to 100 K, and relaxed it. r²SCAN at 500 eV (PAW, Γ point, dipole correction) then relaxed it for up to 12 steps, towards 0.12 eV/Å. Atoms tagged 0 stayed where the potentials put them, and those tagged 2 moved as one body. The undoped stacks' and crystalline oxides' values were calculated beforehand in the DFT code, with the same PAW files. A threshold shift is the vacuum step of a blank, which is the same stack with a layer of HfO₂, less this stack's.", "check_against_measurements": "This method missed its check: for six elements, differences between mean shifts were 0.32 V off, where 0.25 was allowed and predicting no change gives 0.44. That supports a large change's direction, and not its size. The other quantities are unchecked. No measured shift was compared for W.", "limits": "There is no silicon channel, gate metal or fixed charge, and the layer was put at the interface by hand. The potentials have no explicit long-range electrostatics. PET-MAD's energies favour large dipoles more than r²SCAN's do, so it probably exaggerates differences between layers. The slab's free faces can set its gap. The melt's height is fixed by an assumed volume for each oxide, which the added thickness mostly repeats.", "note": "This is one small glass. Its step scatters from glass to glass by 0.6 to 1.2 V, depending on the layer, so only the mean of many is a prediction. A state's shares are as the DFT code divides it among the atoms, and another division would give other shares.", "zero_of_the_shifts": "The blank only adds HfO₂ to HfO₂, which should shift nothing, yet its vacuum step lies 0.26 ± 0.05 V from that of the stack with no layer, for an unknown cause. So the zero of these shifts is unsure by about that much, and those from the blank were mostly more negative than the measured ones. This layer's mean shift is negative from the blank and positive from the stack with no layer, so the calculation doesn't show which way it moves a threshold.", "threshold_shift_of_all_cells_V": {"mean": -0.239, "standard_error": 0.08, "cells": 127, "mean_from_the_stack_with_no_layer": 0.022}, "r2SCAN": {"vacuum_step_hafnia_less_silica_eV": -1.209, "slab_gap_eV": 2.569, "highest_filled_state_shares": {"O": 0.96, "Si": 0.0, "Hf": 0.03, "W": 0.01}, "lowest_empty_state_shares": {"O": 0.39, "Si": 0.02, "Hf": 0.01, "W": 0.59}, "threshold_shift_V": 0.211, "largest_force_left_eV_per_angstrom": 0.608, "dopants": {"W": {"effective_coordination_number": 4.49, "oxygen_bond_angstrom": 1.833, "share_of_its_oxygens_on_Si": 0.12, "share_of_its_oxygens_on_Hf": 0.48}}, "Si_O_Si_bridges": 46, "oxygens_on_one_Si": 4, "O_O_bonds": 0}, "structure_from_the_learned_potentials": {"cell_angstrom": [10.5, 10.5, 31.0], "elements": "O O Si Si Si Si O Si O O O Si O O O O O O O O Si Si Si Si O O O O O O O Si O O O O O O Si O Si O O O Si Si Si Si O O Si Si Si O O O Si O O O O O O Si Si Si O O O O O O Hf O O O Hf O Hf O O Hf Hf O Hf O O O O Hf O Hf Hf O O O O O O O O O O O O O O O O Hf O O Hf Hf O Hf O O O O Hf Hf Hf O Hf Hf Hf Hf O O O O O O Hf O O O O Hf Hf O O Hf O O O O W O O O O W W O O W O O O O W O O W O O W O O O O O W O", "tags": "01000011111001110101001001000010001001101101101111101111101100010011000011211122222122212221112211222121211111121222211212121221121122211211212111111111111111111111111111111111", "positions_angstrom": [[1.488, 1.186, 7.026], [4.467, 5.18, 10.064], [5.208, 3.607, 6.371], [2.001, 6.512, 8.592], [0.108, 1.765, 7.721], [2.524, 10.424, 6.801], [0.238, 3.678, 11.176], [7.956, 1.028, 11.982], [3.501, 3.24, 11.757], [3.645, 1.418, 10.018], [6.946, 2.292, 12.1], [10.142, 4.735, 8.021], [2.964, 9.984, 8.319], [9.403, 8.656, 10.664], [4.741, 9.663, 10.294], [7.862, 0.216, 13.39], [0.076, 7.246, 5.227], [9.23, 7.656, 13.094], [6.92, 10.474, 6.239], [3.726, 0.801, 12.718], [5.449, 0.636, 6.573], [6.545, 5.991, 6.512], [4.134, 4.694, 11.598], [3.738, 6.014, 6.236], [5.057, 3.62, 7.987], [6.627, 3.832, 10.013], [7.717, 6.801, 5.756], [5.443, 2.107, 5.894], [2.614, 6.814, 5.403], [1.752, 9.341, 5.869], [2.254, 7.181, 9.994], [5.653, 4.68, 9.05], [9.348, 0.839, 7.212], [1.266, 7.563, 7.595], [6.744, 8.072, 10.406], [9.539, 5.99, 7.2], [3.376, 6.123, 7.82], [5.562, 10.437, 14.67], [9.57, 4.748, 10.857], [9.103, 8.836, 6.342], [5.408, 8.571, 11.237], [0.176, 1.719, 9.334], [10.342, 3.314, 7.241], [9.445, 1.515, 11.699], [6.863, 3.838, 11.615], [9.23, 7.217, 6.156], [3.12, 1.714, 11.513], [6.738, 9.668, 13.884], [4.109, 7.736, 11.714], [9.166, 4.519, 9.299], [0.22, 2.081, 10.918], [4.172, 0.146, 9.198], [2.622, 7.122, 11.555], [8.292, 4.564, 11.835], [10.162, 6.218, 11.071], [1.272, 7.833, 12.214], [10.15, 7.672, 11.752], [7.96, 9.428, 8.436], [1.54, 1.451, 11.557], [7.542, 0.054, 10.756], [6.523, 4.466, 5.945], [3.907, 4.44, 5.808], [3.986, 0.092, 6.053], [7.949, 9.15, 10.039], [1.427, 7.761, 5.979], [8.323, 10.082, 7.01], [5.619, 4.643, 12.307], [2.923, 5.64, 12.146], [5.176, 6.732, 6.045], [1.083, 5.178, 8.632], [6.45, 5.825, 8.163], [5.37, 0.556, 8.192], [7.456, 2.071, 21.62], [0.876, 5.688, 20.142], [7.482, 4.265, 23.951], [0.467, 8.73, 20.418], [5.726, 9.736, 20.475], [9.251, 5.593, 22.051], [7.483, 8.046, 25.33], [0.487, 6.799, 23.748], [3.982, 4.27, 23.96], [5.733, 5.381, 24.234], [3.98, 8.048, 25.335], [2.308, 8.047, 21.842], [5.733, 0.137, 24.242], [0.482, 4.269, 23.96], [9.232, 1.5, 25.722], [5.609, 2.981, 21.608], [2.231, 1.504, 25.73], [3.982, 2.8, 25.354], [5.732, 1.502, 25.72], [0.427, 7.128, 21.634], [7.551, 6.936, 21.587], [2.214, 3.031, 22.056], [2.232, 9.197, 25.766], [2.232, 3.949, 25.773], [1.074, 4.437, 15.941], [0.008, 0.727, 19.956], [9.229, 3.945, 25.772], [0.485, 9.523, 23.95], [3.975, 1.551, 23.767], [6.523, 6.419, 19.461], [2.231, 6.754, 25.713], [5.775, 8.241, 21.922], [7.481, 1.547, 23.765], [7.508, 8.577, 20.332], [8.9, 6.539, 19.796], [5.779, 5.663, 21.967], [3.997, 0.441, 20.169], [5.576, 4.548, 20.137], [7.483, 0.563, 20.346], [3.97, 6.799, 23.749], [9.181, 9.694, 20.688], [0.484, 8.047, 25.335], [5.734, 9.193, 25.762], [2.232, 0.143, 24.248], [7.482, 9.52, 23.944], [4.096, 8.461, 20.064], [9.18, 8.179, 22.098], [3.98, 9.524, 23.95], [2.401, 9.556, 20.298], [0.482, 2.8, 25.354], [3.956, 1.781, 21.635], [9.233, 6.75, 25.702], [0.46, 1.81, 21.626], [9.232, 5.38, 24.234], [2.232, 5.387, 24.239], [4.09, 7.123, 21.63], [5.631, 0.464, 22.13], [5.735, 3.946, 25.772], [0.192, 10.316, 15.981], [2.133, 0.431, 21.954], [5.73, 6.752, 25.7], [0.484, 1.552, 23.767], [7.482, 2.798, 25.35], [2.217, 5.542, 22.185], [9.332, 0.509, 22.204], [9.231, 9.19, 25.76], [8.732, 1.141, 17.591], [9.441, 4.526, 20.14], [9.234, 0.137, 24.243], [7.49, 3.836, 20.245], [7.48, 6.793, 23.746], [0.102, 0.04, 18.028], [1.846, 9.813, 18.403], [6.02, 9.001, 12.643], [3.686, 5.662, 20.204], [0.77, 1.998, 17.5], [7.7, 7.691, 18.522], [3.636, 3.284, 20.07], [9.498, 2.764, 15.456], [9.139, 3.984, 18.088], [6.762, 2.797, 16.375], [8.828, 7.276, 14.929], [2.246, 4.405, 20.708], [3.291, 3.372, 17.196], [5.67, 1.783, 18.747], [1.769, 2.931, 16.336], [8.472, 5.641, 14.705], [0.3, 10.032, 13.3], [9.136, 9.085, 18.53], [2.277, 1.959, 14.871], [4.094, 1.091, 14.571], [5.384, 4.332, 18.097], [7.408, 8.501, 14.803], [0.987, 9.377, 14.708], [4.834, 2.601, 14.331], [2.728, 9.763, 14.77], [5.18, 2.667, 17.382], [0.794, 3.327, 20.076], [8.344, 7.191, 16.845], [4.303, 1.216, 16.478], [0.169, 7.699, 15.192], [9.314, 2.99, 21.627], [8.575, 2.742, 16.896], [6.372, 8.792, 18.204]]}, "structure_after_r2SCAN": {"cell_angstrom": [10.5, 10.5, 31.0], "elements": "O O Si Si Si Si O Si O O O Si O O O O O O O O Si Si Si Si O O O O O O O Si O O O O O O Si O Si O O O Si Si Si Si O O Si Si Si O O O Si O O O O O O Si Si Si O O O O O O Hf O O O Hf O Hf O O Hf Hf O Hf O O O O Hf O Hf Hf O O O O O O O O O O O O O O O O Hf O O Hf Hf O Hf O O O O Hf Hf Hf O Hf Hf Hf Hf O O O O O O Hf O O O O Hf Hf O O Hf O O O O W O O O O W W O O W O O O O W O O W O O W O O O O O W O", "tags": "01000011111001110101001001000010001001101101101111101111101100010011000011211122222122212221112211222121211111121222211212121221121122211211212111111111111111111111111111111111", "positions_angstrom": [[1.488, 1.186, 7.026], [4.489, 5.235, 10.048], [5.208, 3.607, 6.371], [2.001, 6.512, 8.592], [0.108, 1.765, 7.721], [2.524, 10.424, 6.801], [0.245, 3.693, 11.194], [7.992, 1.055, 11.937], [3.546, 3.303, 11.693], [3.683, 1.376, 10.089], [7.001, 2.32, 11.98], [10.142, 4.735, 8.021], [2.964, 9.984, 8.319], [9.402, 8.654, 10.741], [4.763, 9.611, 10.237], [7.877, 0.311, 13.38], [0.076, 7.246, 5.227], [9.47, 7.76, 13.286], [6.92, 10.474, 6.239], [3.791, 0.971, 12.84], [5.449, 0.636, 6.573], [6.545, 5.991, 6.512], [4.16, 4.759, 11.579], [3.738, 6.014, 6.236], [5.057, 3.62, 7.987], [6.656, 3.87, 9.996], [7.717, 6.801, 5.756], [5.443, 2.107, 5.894], [2.614, 6.814, 5.403], [1.752, 9.341, 5.869], [2.291, 7.175, 9.987], [5.653, 4.68, 9.05], [9.348, 0.839, 7.212], [1.266, 7.563, 7.595], [6.78, 8.076, 10.481], [9.539, 5.99, 7.2], [3.376, 6.123, 7.82], [5.6, 10.532, 14.805], [9.597, 4.789, 10.898], [9.103, 8.836, 6.342], [5.429, 8.606, 11.265], [0.224, 1.739, 9.33], [10.342, 3.314, 7.241], [9.488, 1.487, 11.642], [6.885, 3.88, 11.594], [9.23, 7.217, 6.156], [3.164, 1.765, 11.569], [6.724, 9.812, 13.907], [4.134, 7.778, 11.761], [9.196, 4.59, 9.335], [0.268, 2.102, 10.914], [4.172, 0.146, 9.198], [2.652, 7.166, 11.551], [8.304, 4.603, 11.857], [10.2, 6.24, 11.212], [1.341, 7.953, 12.163], [10.224, 7.722, 11.83], [7.96, 9.428, 8.436], [1.587, 1.507, 11.577], [7.559, 0.053, 10.744], [6.523, 4.466, 5.945], [3.907, 4.44, 5.808], [3.986, 0.092, 6.053], [7.969, 9.145, 10.05], [1.427, 7.761, 5.979], [8.323, 10.082, 7.01], [5.649, 4.706, 12.28], [2.955, 5.689, 12.158], [5.176, 6.732, 6.045], [1.083, 5.178, 8.632], [6.45, 5.825, 8.163], [5.37, 0.556, 8.192], [7.74, 3.652, 21.719], [1.102, 7.208, 20.21], [7.706, 5.812, 23.993], [0.646, 10.231, 20.482], [5.915, 11.367, 20.507], [9.482, 7.138, 22.112], [7.706, 9.593, 25.372], [0.711, 8.347, 23.79], [4.206, 5.818, 24.002], [5.956, 6.929, 24.276], [4.204, 9.596, 25.378], [2.529, 9.544, 21.834], [5.956, 1.685, 24.284], [0.706, 5.817, 24.002], [9.456, 3.048, 25.764], [5.848, 4.487, 21.646], [2.455, 3.052, 25.772], [4.206, 4.348, 25.396], [5.956, 3.05, 25.762], [0.584, 8.64, 21.672], [7.717, 8.463, 21.581], [2.421, 4.566, 22.12], [2.456, 10.745, 25.809], [2.456, 5.497, 25.815], [1.854, 5.348, 15.492], [0.334, 2.161, 19.953], [9.452, 5.493, 25.814], [0.709, 11.071, 23.992], [4.198, 3.099, 23.809], [6.761, 7.786, 19.464], [2.454, 8.302, 25.755], [6.045, 9.763, 21.93], [7.704, 3.095, 23.807], [7.616, 10.107, 20.152], [9.145, 8.012, 19.874], [6.0, 7.177, 22.024], [4.151, 2.029, 20.199], [5.815, 6.002, 20.182], [7.729, 2.141, 20.472], [4.194, 8.347, 23.792], [9.343, 11.212, 20.659], [0.708, 9.595, 25.377], [5.958, 10.74, 25.804], [2.456, 1.69, 24.29], [7.706, 11.067, 23.986], [4.346, 10.032, 20.119], [9.295, 9.729, 22.056], [4.204, 11.072, 23.992], [2.592, 11.053, 20.365], [0.706, 4.348, 25.396], [4.159, 3.326, 21.696], [9.457, 8.298, 25.744], [0.698, 3.285, 21.644], [9.456, 6.928, 24.276], [2.456, 6.935, 24.281], [4.343, 8.648, 21.653], [5.797, 1.983, 22.176], [5.959, 5.494, 25.815], [0.191, 11.243, 16.039], [2.368, 1.954, 22.032], [5.954, 8.3, 25.742], [0.708, 3.1, 23.809], [7.706, 4.346, 25.392], [2.49, 7.061, 22.219], [9.597, 2.007, 22.216], [9.455, 10.738, 25.802], [9.168, 2.739, 17.807], [9.689, 6.018, 20.174], [9.457, 1.684, 24.285], [7.763, 5.375, 20.388], [7.704, 8.341, 23.788], [0.418, 1.406, 18.005], [2.095, 11.084, 18.436], [5.981, 9.162, 12.665], [3.95, 7.177, 20.228], [1.407, 3.101, 17.278], [8.016, 9.061, 18.478], [3.85, 4.799, 20.128], [10.026, 3.943, 15.573], [9.458, 5.436, 18.099], [7.12, 3.73, 16.334], [9.048, 7.775, 15.144], [2.473, 5.922, 20.762], [4.046, 4.388, 16.9], [6.108, 2.06, 18.493], [2.495, 3.875, 16.079], [8.648, 6.136, 15.429], [0.592, 10.415, 13.439], [9.369, 10.504, 18.504], [2.794, 2.745, 14.679], [4.414, 1.474, 14.603], [5.922, 4.774, 18.5], [7.462, 8.652, 14.793], [1.092, 10.09, 15.023], [5.513, 2.62, 14.05], [2.828, 10.418, 15.185], [5.67, 3.344, 17.404], [1.053, 4.82, 20.097], [8.821, 8.229, 16.991], [4.608, 2.023, 16.411], [0.347, 8.381, 15.408], [9.606, 4.519, 21.693], [8.95, 4.192, 16.86], [6.709, 9.802, 17.653]]}, "run_times": ["melt and quench of 2 cells with the learned potential PET-MAD, 64 runs (176 atoms): 2,266 to 5,828 s each on 4 vCPUs (AMD EPYC, Intel Xeon).", "r²SCAN relaxation, 126 runs (176 atoms): 113 to 816 s each on 16 vCPUs (AMD EPYC, Intel Xeon).", "HSE06 single point, 4 runs (176 atoms): 574 to 992 s each on 16 vCPUs (AMD EPYC, Intel Xeon).", "r²SCAN relaxation (176 atoms): 554 s on 16 vCPUs (AMD EPYC)."]}